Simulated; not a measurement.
{"series": "Guests making the same hops into vacancies of amorphous Ta₂N: hop 2, between sites of Ta", "what_changes": "the guest", "about": "These values are gathered from the members' own records, and the series may have further members that aren't given here. A pair of members is compared in the methods that have both. The methods disagree on it if two put it in opposite orders, each by more than any stated margin, and it's otherwise too close to tell if one is within that margin. Signs are counted likewise. A percentage is null where the mean size is within the margin. Agreement between methods doesn't show that they're right.", "quantities": [{"quantity": "the energy of putting the guest on that site, against both elements, in eV", "methods_and_checks": ["Plane-wave PAW DFT, on paths that a learned potential proposed, in cells of 100 to 120 atoms that learned potentials quenched. The other methods are single points on them, and PBEsol's and RPBE's are scaled to their own volumes. This sort of host hasn't been checked. In metallic glasses, changes between guests in the main method's mean activation over the host's own atom missed those in measured activation energies of diffusion by 105% of their size. Sites differ, and one guest's barriers in one host scatter by a median 60% of their mean."], "members": [{"member": "Li", "r²SCAN": 0.52, "PBEsol": 0.74, "RPBE": 0.41}, {"member": "Be", "r²SCAN": 0.69, "PBEsol": 0.78, "RPBE": 0.52}, {"member": "B", "note": "With no vacancy beside it, the guest slid 1.0 Å off the site.", "r²SCAN": 1.22, "PBEsol": 1.3, "RPBE": 1.02}, {"member": "Na", "r²SCAN": 2.08, "PBEsol": 2.45, "RPBE": 2.18}, {"member": "Mg", "r²SCAN": 0.96, "PBEsol": 1.2, "RPBE": 0.95}, {"member": "Al", "r²SCAN": 0.88, "PBEsol": 1.06, "RPBE": 0.86}, {"member": "Si", "r²SCAN": 1.64, "PBEsol": 1.52, "RPBE": 1.49}, {"member": "P", "r²SCAN": 1.38, "PBEsol": 1.32, "RPBE": 1.28}, {"member": "K", "r²SCAN": 4.39, "PBEsol": 4.45, "RPBE": 4.63}, {"member": "Ti", "r²SCAN": -1.13, "PBEsol": -1.07, "RPBE": -1.06}, {"member": "V", "r²SCAN": -0.29, "PBEsol": -0.23, "RPBE": -0.28}, {"member": "Fe"}, {"member": "Co"}, {"member": "Ni"}, {"member": "Cu", "r²SCAN": 2.15, "PBEsol": 2.27, "RPBE": 2.04}, {"member": "Zn", "r²SCAN": 2.4, "PBEsol": 2.58, "RPBE": 2.35}, {"member": "Ga", "PBEsol": 2.56, "RPBE": 2.39}, {"member": "Ge", "r²SCAN": 2.05, "PBEsol": 1.94, "RPBE": 1.9}, {"member": "Y", "r²SCAN": 0.03, "PBEsol": 0.08, "RPBE": 0.08}, {"member": "Zr", "r²SCAN": -0.81, "PBEsol": -0.73, "RPBE": -0.74}, {"member": "Nb", "r²SCAN": -0.12, "PBEsol": -0.12, "RPBE": -0.13}, {"member": "Mo", "r²SCAN": 0.84, "PBEsol": 0.81, "RPBE": 0.75}, {"member": "Ru", "r²SCAN": 1.34, "PBEsol": 1.47, "RPBE": 1.28}, {"member": "Rh", "r²SCAN": 1.64, "PBEsol": 1.79, "RPBE": 1.53}, {"member": "Pd", "r²SCAN": 1.99, "PBEsol": 2.08, "RPBE": 1.89}, {"member": "Ag", "r²SCAN": 3.46, "PBEsol": 3.46, "RPBE": 3.33}, {"member": "In", "r²SCAN": 3.49, "PBEsol": 3.5, "RPBE": 3.5}, {"member": "Sn", "r²SCAN": 3.43, "PBEsol": 3.31, "RPBE": 3.31}, {"member": "Sb", "r²SCAN": 3.53, "PBEsol": 3.27, "RPBE": 3.33}, {"member": "La", "r²SCAN": 1.87, "PBEsol": 1.8, "RPBE": 1.74}, {"member": "Hf", "r²SCAN": -0.77, "PBEsol": -0.66, "RPBE": -0.65}, {"member": "W", "r²SCAN": 1.33, "PBEsol": 1.24, "RPBE": 1.21}, {"member": "Re", "r²SCAN": 1.5, "PBEsol": 1.59, "RPBE": 1.45}, {"member": "Ir", "r²SCAN": 2.18, "PBEsol": 2.26, "RPBE": 2.05}, {"member": "Pt", "r²SCAN": 2.1, "PBEsol": 2.26, "RPBE": 2.0}, {"member": "Au", "r²SCAN": 3.4, "PBEsol": 3.39, "RPBE": 3.2}, {"member": "Bi", "r²SCAN": 4.54, "PBEsol": 4.23, "RPBE": 4.26}]}, {"quantity": "the guest's binding to the vacancy, positive where they attract, in eV", "methods_and_checks": ["Plane-wave PAW DFT, on paths that a learned potential proposed, in cells of 100 to 120 atoms that learned potentials quenched. The other methods are single points on them, and PBEsol's and RPBE's are scaled to their own volumes. This sort of host hasn't been checked. In metallic glasses, changes between guests in the main method's mean activation over the host's own atom missed those in measured activation energies of diffusion by 105% of their size. Sites differ, and one guest's barriers in one host scatter by a median 60% of their mean."], "members": [{"member": "Li", "r²SCAN": 0.09, "PBEsol": 0.1, "RPBE": 0.06}, {"member": "Be", "note": "The guest's places with and without the vacancy are 1.3 Å apart, so the difference between two sites might count as binding."}, {"member": "B", "note": "Its record lists a doubt.", "r²SCAN": 0.12, "PBEsol": 0.14, "RPBE": 0.09}, {"member": "Na", "note": "The pair falls from its start with hardly any barrier, so that is no resting place."}, {"member": "Mg", "r²SCAN": 0.03, "PBEsol": 0.08}, {"member": "Al", "r²SCAN": 0.08, "PBEsol": 0.14, "RPBE": 0.09}, {"member": "Si", "r²SCAN": 0.24, "PBEsol": 0.26, "RPBE": 0.18}, {"member": "P", "note": "The guest's places with and without the vacancy are 1.1 Å apart, so the difference between two sites might count as binding."}, {"member": "K", "note": "The pair falls from its start with hardly any barrier, so that is no resting place."}, {"member": "Ti", "r²SCAN": -0.09, "PBEsol": -0.09, "RPBE": -0.1}, {"member": "V", "r²SCAN": -0.08, "PBEsol": -0.12, "RPBE": -0.12}, {"member": "Fe"}, {"member": "Co"}, {"member": "Ni"}, {"member": "Cu", "note": "The guest's places with and without the vacancy are 1.0 Å apart, so the difference between two sites might count as binding."}, {"member": "Zn", "note": "The guest's places with and without the vacancy are 2.9 Å apart, so the difference between two sites would count as binding."}, {"member": "Ga", "note": "The guest's places with and without the vacancy are 2.9 Å apart, so the difference between two sites would count as binding."}, {"member": "Ge", "note": "The guest's places with and without the vacancy are 1.1 Å apart, so the difference between two sites might count as binding."}, {"member": "Y", "note": "Beside the vacancy the guest led to an arrangement that is lower for the host's own atom too, and that gain would count as binding."}, {"member": "Zr", "r²SCAN": 0.17, "PBEsol": 0.42, "RPBE": 0.12}, {"member": "Nb", "note": "Beside the vacancy the guest led to an arrangement that is lower for the host's own atom too, and that gain would count as binding."}, {"member": "Mo", "r²SCAN": -0.12, "PBEsol": -0.09, "RPBE": -0.12}, {"member": "Ru", "note": "The pair falls from its start with hardly any barrier, so that is no resting place."}, {"member": "Rh", "note": "The pair falls from its start with hardly any barrier, so that is no resting place."}, {"member": "Pd", "note": "The pair falls from its start with hardly any barrier, so that is no resting place."}, {"member": "Ag", "note": "The pair falls from its start with hardly any barrier, so that is no resting place."}, {"member": "In", "note": "The guest's places with and without the vacancy are 3.2 Å apart, so the difference between two sites would count as binding."}, {"member": "Sn", "note": "The guest's places with and without the vacancy are 3.3 Å apart, so the difference between two sites would count as binding."}, {"member": "Sb", "note": "The pair falls from its start with hardly any barrier, so that is no resting place."}, {"member": "La", "note": "The pair falls from its start with hardly any barrier, so that is no resting place."}, {"member": "Hf", "note": "Beside the vacancy the guest led to an arrangement that is lower for the host's own atom too, and that gain would count as binding."}, {"member": "W", "PBEsol": -0.02, "RPBE": -0.03}, {"member": "Re", "PBEsol": 0.02, "RPBE": 0.05}, {"member": "Ir", "note": "Its record lists a doubt.", "r²SCAN": 0.88, "PBEsol": 0.79, "RPBE": 0.83}, {"member": "Pt", "note": "Beside the vacancy the guest led to an arrangement that is lower for the host's own atom too, and that gain would count as binding."}, {"member": "Au", "note": "The pair falls from its start with hardly any barrier, so that is no resting place."}, {"member": "Bi", "note": "The pair falls from its start with hardly any barrier, so that is no resting place."}]}, {"quantity": "the hop's barrier, in eV", "methods_and_checks": ["Plane-wave PAW DFT, on paths that a learned potential proposed, in cells of 100 to 120 atoms that learned potentials quenched. The other methods are single points on them, and PBEsol's and RPBE's are scaled to their own volumes. This sort of host hasn't been checked. In metallic glasses, changes between guests in the main method's mean activation over the host's own atom missed those in measured activation energies of diffusion by 105% of their size. Sites differ, and one guest's barriers in one host scatter by a median 60% of their mean."], "members": [{"member": "Li", "r²SCAN": 0.44, "PBEsol": 0.34, "RPBE": 0.35}, {"member": "Be", "r²SCAN": 0.68, "PBEsol": 0.53, "RPBE": 0.5}, {"member": "B", "note": "Its record lists a doubt.", "r²SCAN": 0.72, "PBEsol": 0.6, "RPBE": 0.74}, {"member": "Na", "note": "The guest hardly rests at its start, as its path rises by under 0.05 eV, on the band or in the single points."}, {"member": "Mg", "r²SCAN": 0.74, "PBEsol": 0.64, "RPBE": 0.63}, {"member": "Al", "r²SCAN": 0.56, "PBEsol": 0.42, "RPBE": 0.43}, {"member": "Si", "r²SCAN": 0.29, "PBEsol": 0.16, "RPBE": 0.12}, {"member": "P", "note": "The guest hardly rests at its start, as its path rises by under 0.05 eV, on the band or in the single points."}, {"member": "K", "note": "The guest hardly rests at its start, as its path rises by under 0.05 eV, on the band or in the single points."}, {"member": "Ti", "r²SCAN": 1.16, "PBEsol": 1.08, "RPBE": 1.08}, {"member": "V", "r²SCAN": 0.73, "PBEsol": 0.6, "RPBE": 0.65}, {"member": "Fe"}, {"member": "Co"}, {"member": "Ni"}, {"member": "Cu", "note": "The guest hardly rests at its start, as its path rises by under 0.05 eV, on the band or in the single points."}, {"member": "Zn", "note": "From both sites the guest relaxed to within 1 Å of one place, so it makes no hop between them."}, {"member": "Ga", "note": "From both sites the guest relaxed to within 1 Å of one place, so it makes no hop between them."}, {"member": "Ge", "note": "The guest hardly rests at its start, as its path rises by under 0.05 eV, on the band or in the single points."}, {"member": "Y", "note": "Its record lists a doubt.", "r²SCAN": 1.07, "PBEsol": 1.12, "RPBE": 1.1}, {"member": "Zr", "r²SCAN": 1.06, "PBEsol": 1.11, "RPBE": 1.11}, {"member": "Nb", "note": "Its record lists a doubt.", "r²SCAN": 1.0, "PBEsol": 1.09, "RPBE": 1.07}, {"member": "Mo", "r²SCAN": 0.75, "PBEsol": 0.68, "RPBE": 0.73}, {"member": "Ru", "note": "The guest hardly rests at its start, as its path rises by under 0.05 eV, on the band or in the single points."}, {"member": "Rh", "note": "The guest hardly rests at its start, as its path rises by under 0.05 eV, on the band or in the single points."}, {"member": "Pd", "note": "The guest hardly rests at its start, as its path rises by under 0.05 eV, on the band or in the single points."}, {"member": "Ag", "note": "The guest hardly rests at its start, as its path rises by under 0.05 eV, on the band or in the single points."}, {"member": "In", "note": "From both sites the guest relaxed to within 1 Å of one place, so it makes no hop between them."}, {"member": "Sn", "note": "From both sites the guest relaxed to within 1 Å of one place, so it makes no hop between them."}, {"member": "Sb", "note": "The guest hardly rests at its start, as its path rises by under 0.05 eV, on the band or in the single points."}, {"member": "La", "note": "The guest hardly rests at its start, as its path rises by under 0.05 eV, on the band or in the single points."}, {"member": "Hf", "note": "Its record lists a doubt.", "r²SCAN": 1.23, "PBEsol": 1.27, "RPBE": 1.26}, {"member": "Ta", "r²SCAN": 1.17, "PBEsol": 1.09, "RPBE": 1.15}, {"member": "W", "r²SCAN": 0.83, "PBEsol": 0.75, "RPBE": 0.79}, {"member": "Re", "r²SCAN": 0.75, "PBEsol": 0.5, "RPBE": 0.67}, {"member": "Ir", "note": "Its record lists a doubt.", "r²SCAN": 0.12, "PBEsol": -0.04, "RPBE": 0.14}, {"member": "Pt", "note": "Its record lists a doubt.", "r²SCAN": 0.6, "PBEsol": 0.79, "RPBE": 0.53}, {"member": "Au", "note": "The guest hardly rests at its start, as its path rises by under 0.05 eV, on the band or in the single points."}, {"member": "Bi", "note": "The guest hardly rests at its start, as its path rises by under 0.05 eV, on the band or in the single points."}]}, {"quantity": "the energy of forming the vacancy beside the guest and making the hop, over that for the host's own atom, in eV", "methods_and_checks": ["Plane-wave PAW DFT, on paths that a learned potential proposed, in cells of 100 to 120 atoms that learned potentials quenched. The other methods are single points on them, and PBEsol's and RPBE's are scaled to their own volumes. This sort of host hasn't been checked. In metallic glasses, changes between guests in the main method's mean activation over the host's own atom missed those in measured activation energies of diffusion by 105% of their size. Sites differ, and one guest's barriers in one host scatter by a median 60% of their mean."], "members": [{"member": "Li", "r²SCAN": -0.82, "PBEsol": -0.85, "RPBE": -0.86}, {"member": "Be", "note": "The guest's places with and without the vacancy are 1.3 Å apart, so the difference between two sites might count as binding."}, {"member": "B", "note": "Its record lists a doubt.", "r²SCAN": -0.56, "PBEsol": -0.63, "RPBE": -0.5}, {"member": "Na", "note": "The guest hardly rests at its start, as its path rises by under 0.05 eV, on the band or in the single points."}, {"member": "Mg", "r²SCAN": -0.45, "PBEsol": -0.53, "RPBE": -0.54}, {"member": "Al", "r²SCAN": -0.68, "PBEsol": -0.81, "RPBE": -0.81}, {"member": "Si", "r²SCAN": -1.11, "PBEsol": -1.2, "RPBE": -1.21}, {"member": "P", "note": "The guest hardly rests at its start, as its path rises by under 0.05 eV, on the band or in the single points."}, {"member": "K", "note": "The guest hardly rests at its start, as its path rises by under 0.05 eV, on the band or in the single points."}, {"member": "Ti", "r²SCAN": 0.09, "PBEsol": 0.09, "RPBE": 0.03}, {"member": "V", "r²SCAN": -0.35, "PBEsol": -0.37, "RPBE": -0.38}, {"member": "Fe"}, {"member": "Co"}, {"member": "Ni"}, {"member": "Cu", "note": "The guest hardly rests at its start, as its path rises by under 0.05 eV, on the band or in the single points."}, {"member": "Zn", "note": "From both sites the guest relaxed to within 1 Å of one place, so it makes no hop between them."}, {"member": "Ga", "note": "From both sites the guest relaxed to within 1 Å of one place, so it makes no hop between them."}, {"member": "Ge", "note": "The guest hardly rests at its start, as its path rises by under 0.05 eV, on the band or in the single points."}, {"member": "Y", "note": "Beside the vacancy the guest led to an arrangement that is lower for the host's own atom too, and that gain would count as binding."}, {"member": "Zr", "r²SCAN": -0.28, "PBEsol": -0.39, "RPBE": -0.16}, {"member": "Nb", "note": "Beside the vacancy the guest led to an arrangement that is lower for the host's own atom too, and that gain would count as binding."}, {"member": "Mo", "r²SCAN": -0.3, "PBEsol": -0.31, "RPBE": -0.3}, {"member": "Ru", "note": "The guest hardly rests at its start, as its path rises by under 0.05 eV, on the band or in the single points."}, {"member": "Rh", "note": "The guest hardly rests at its start, as its path rises by under 0.05 eV, on the band or in the single points."}, {"member": "Pd", "note": "The guest hardly rests at its start, as its path rises by under 0.05 eV, on the band or in the single points."}, {"member": "Ag", "note": "The guest hardly rests at its start, as its path rises by under 0.05 eV, on the band or in the single points."}, {"member": "In", "note": "From both sites the guest relaxed to within 1 Å of one place, so it makes no hop between them."}, {"member": "Sn", "note": "From both sites the guest relaxed to within 1 Å of one place, so it makes no hop between them."}, {"member": "Sb", "note": "The guest hardly rests at its start, as its path rises by under 0.05 eV, on the band or in the single points."}, {"member": "La", "note": "The guest hardly rests at its start, as its path rises by under 0.05 eV, on the band or in the single points."}, {"member": "Hf", "note": "Beside the vacancy the guest led to an arrangement that is lower for the host's own atom too, and that gain would count as binding."}, {"member": "W", "r²SCAN": -0.32, "PBEsol": -0.32, "RPBE": -0.33}, {"member": "Re", "r²SCAN": -0.43, "PBEsol": -0.61, "RPBE": -0.53}, {"member": "Ir", "note": "Its record lists a doubt.", "r²SCAN": -1.92, "PBEsol": -1.93, "RPBE": -1.84}, {"member": "Pt", "note": "Beside the vacancy the guest led to an arrangement that is lower for the host's own atom too, and that gain would count as binding."}, {"member": "Au", "note": "The guest hardly rests at its start, as its path rises by under 0.05 eV, on the band or in the single points."}, {"member": "Bi", "note": "The guest hardly rests at its start, as its path rises by under 0.05 eV, on the band or in the single points."}], "agreement": {"margin": 0.05, "all methods": {"on_each_member's_sign": {"agree": 11, "disagree": 0, "too_close_to_tell": 1}, "on_each_pair's_order": {"agree": 56, "disagree": 2, "too_close_to_tell": 8}}, "PBEsol against r²SCAN": {"on_each_member's_sign": {"agree": 12, "disagree": 0}, "on_each_pair's_order": {"agree": 57, "disagree": 0, "too_close_to_tell": 9}, "mean_difference": -0.0608, "mean_absolute_difference_as_percent_of_the_mean_size": 10.0, "mean_absolute_difference_in_changes_between_members_as_percent_of_their_mean_size": 12.5}, "RPBE against r²SCAN": {"on_each_member's_sign": {"agree": 11, "disagree": 0, "too_close_to_tell": 1}, "on_each_pair's_order": {"agree": 57, "disagree": 0, "too_close_to_tell": 9}, "mean_difference": -0.025, "mean_absolute_difference_as_percent_of_the_mean_size": 11.2, "mean_absolute_difference_in_changes_between_members_as_percent_of_their_mean_size": 17.1}}}]}